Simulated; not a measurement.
{"formula": "CrPaGe2O8", "space_group": "I-4m2", "property": "relaxed structure and formation energy", "method": {"name": "r²SCAN+U (U = 1 eV on Cr)", "program": "dft", "known_error": "On oxides and halides with a U in our tests, it missed measured formation enthalpies by 0.03 eV per atom and volumes by 1% on average."}, "notes": ["A learned potential took the relaxation's first steps, and DFT finished it. No distortion of lower symmetry was looked for, except any that an order of spins or orbitals brings, so the crystal may be unstable against one.", "The values with spin–orbit coupling rest on a further run, with no atom moved and the spins started along c. All the others leave it out. With Pa to Cm we haven't tested the coupling's effect on the formation energy against measurement, and it can differ much between functionals and between programs.", "The hull is built from a list of measured and predicted phases of these elements, in the same method. Most of those were relaxed by a learned potential and then loosely by DFT, which in a few left the potential's cell as it was.", "The energies of the metals with a U, and of O₂, F₂ and Cl₂, each have a shift that is fitted to measured formation enthalpies.", "A label such as Ge1 counts that element's sites, in the structure's order.", "Our list of phases has no other structure of this formula, so none was compared.", "Few compounds of Pa have been made, so a missing competing phase is likelier than usual.", "Protactinium has no stable isotope, so this crystal is radioactive.", "Its gap is called direct or indirect in the zone of the magnetic cell, which is twice as large as the crystal's primitive cell and folds its bands.", "In our tests on oxides, the gap in r²SCAN with a U missed measured ones by 0.5 eV on average, and was about as often too wide as too narrow.", "r²SCAN+U can choose the wrong magnetic order, or give one to a crystal that really has none."], "structure": {"cell": {"a": 6.725, "c": 6.438}, "sites": [["Cr", "2a", 0, 0, 0], ["Pa", "2c", 0, 0.5, 0.25], ["Ge", "2b", 0, 0, 0.5], ["Ge", "2d", 0, 0.5, 0.75], ["O", "8i", 0.1849, 0, 0.6865], ["O", "8i", 0.3059, 0, 0.063]], "relaxed_in": "r²SCAN+U (U = 1 eV on Cr)", "before_relaxation": {"source": "a calculated one from the Alexandria database", "space_group": "I-4m2", "cell": {"a": 6.806, "c": 6.496}, "sites": [["Cr", "2a", 0, 0, 0], ["Pa", "2c", 0, 0.5, 0.25], ["Ge", "2b", 0, 0, 0.5], ["Ge", "2d", 0, 0.5, 0.75], ["O", "8i", 0.1854, 0, 0.6867], ["O", "8i", 0.3079, 0, 0.0606]]}}, "values": {"formation_energy_eV_per_atom": -2.394, "energy_above_hull_meV_per_atom": 216, "band_gap_eV": 1.76, "gap_is_direct": false, "least_direct_gap_eV": 1.8, "density_g_per_cm3": 6.34, "volume_Å3_per_atom": 12.13, "magnetic_order": "antiferromagnetic", "kind_of_order_is_decided_in_this_method": true, "net_moment_μB_per_formula_unit": 0.0, "formation_energy_with_spin_orbit_eV_per_atom": -2.403, "band_gap_with_spin_orbit_eV": 1.73, "dimensions_of_bonding": 3, "is_polar": false, "nearest_neighbours_Å": {"Ge–O": 1.73, "Cr–O": 2.1, "Pa–O": 2.16}, "neighbours": {"Cr": "8 O (4 at 2.10 and 4 at 2.37 Å)", "Pa": "8 O (4 at 2.16 and 4 at 2.40 Å)", "Ge1": "4 O at 1.73 Å [GeO₄ tetrahedron, angles 92 to 119°]", "Ge2": "4 O at 1.78 Å [GeO₄ tetrahedron, angles 95 to 117°]", "O1": "1 Ge at 1.73 Å, 1 Pa at 2.16 Å and 1 Cr at 2.37 Å", "O2": "1 Ge at 1.78 Å, 1 Cr at 2.10 Å (Ge–O–Cr 148°) and 1 Pa at 2.40 Å"}, "shortest_distances_of_other_pairs_Å": {"Cr–Ge": 3.22, "Pa–Ge": 3.22, "Cr–Pa": 3.73, "Ge–Ge": 3.73}, "lowest_mixture_of_other_formulas": [{"formula": "GeO2", "space_group": "P4_2/mnm", "share_of_atoms": 0.5, "formation_energy_eV_per_atom": -1.917, "structure_is_from": "the Materials Project"}, {"formula": "CrPaO4", "space_group": "Pbcn", "share_of_atoms": 0.5, "formation_energy_eV_per_atom": -3.303, "structure_is_by_analogy": true}], "energy_above_that_mixture_meV_per_atom": 216}, "notes_on_the_results": {"notes": ["Through its 8 O, Cr shares edges with 4 Pa and 2 Ge, and corners with 4 Ge. Through its 8 O, Pa shares edges with 4 Cr and 2 Ge, and corners with 4 Ge. Through its 4 O, Ge1 shares edges with 2 Cr, and corners with 4 Pa. Through its 4 O, Ge2 shares edges with 2 Pa, and corners with 4 Cr.", "The formation energy is relative to Cr's fitted energy, tetragonal Pa, diamond Ge and O₂'s fitted energy.", "Occupations of the d shells' natural orbitals, out of 1 for each spin, with U = 1 eV on Cr: Cr, majority 0.98 × 3, 0.27, 0.22 and minority 0.20, 0.14, 0.10 × 2, 0.08."]}, "run_times": {"relaxation_and_ground_state": ["The learned potential PET-OMat, first guess at the structure, which DFT may not use (12 atoms): 14 s on 4 vCPUs (AMD EPYC).", "r²SCAN+U single point, 8 runs: from 10 s (12 atoms, 4×4×4 k-mesh, light settings) to 60 s (12 atoms, 256 k-points, spin-polarised) on 4 vCPUs (Intel Xeon), summing to 4.1 min.", "r²SCAN+U single point (24 atoms, 128 k-points, spin-polarised): 41 s on 16 vCPUs (Intel Xeon).", "r²SCAN+U relaxation (12 atoms, 4×4×4 k-mesh, spin-polarised, 5 steps): 64 s on 4 vCPUs (Intel Xeon).", "r²SCAN+U single point with band energies, 3 runs (24 atoms, spin-polarised): from 8 s (3×3×3 k-mesh, bands at 12 k-points) to 27 s (128 k-points, bands at 16 k-points) on 16 vCPUs, summing to 58 s.", "r²SCAN+U+SOC single point with band energies (24 atoms, 3×3×3 k-mesh, bands at 12 k-points): 42 s on 16 vCPUs (AMD EPYC).", "Together these used 59 vCPU-minutes."]}}